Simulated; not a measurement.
{"material": "amorphous SiO₂/largely crystalline HfO₂ with an oxide layer of 50% Ca and 50% Mg", "family": "dipole layers between amorphous silica and largely crystalline hafnia", "design": {"dopant": "Mg", "codopant": "Ca", "share": 50}, "added_cations_1e14_per_cm2": {"Ca": 3.63, "Mg": 3.63}, "method": "Learned potentials made this structure. NEP89 quenched the two films, and PET-MAD relaxed them, and then, with every mass set to 25 u, melted the middle of the stack at 5000 K, held it at 3200 K for 4.5 ps, cooled it to 1400 K in 9 ps and then to 100 K, and relaxed it. r²SCAN at 500 eV (PAW, Γ point, dipole correction) then relaxed it for up to 12 steps, towards 0.12 eV/Å. Atoms tagged 0 stayed where the potentials put them, and those tagged 2 moved as one body. The undoped stacks' and crystalline oxides' values were calculated beforehand in the DFT code, with the same PAW files. A threshold shift is the vacuum step of a blank, which is the same stack with a layer of HfO₂, less this stack's.", "check_against_measurements": "This method missed its check: for six elements, differences between mean shifts were 0.32 V off, where 0.25 was allowed and predicting no change gives 0.44. That supports a large change's direction, and not its size. The other quantities are unchecked. No measured shift was compared for Ca.", "limits": "There is no silicon channel, gate metal or fixed charge, and the layer was put at the interface by hand. The potentials have no explicit long-range electrostatics. PET-MAD's energies favour large dipoles more than r²SCAN's do, so it probably exaggerates differences between layers. The slab's free faces can set its gap. The melt's height is fixed by an assumed volume for each oxide, which the added thickness mostly repeats.", "note": "This is one small glass. Its step scatters from glass to glass by 0.6 to 1.2 V, depending on the layer, so only the mean of many is a prediction. A state's shares are as the DFT code divides it among the atoms, and another division would give other shares.", "zero_of_the_shifts": "The blank only adds HfO₂ to HfO₂, which should shift nothing, yet its vacuum step lies 0.26 ± 0.05 V from that of the stack with no layer, for an unknown cause. So the zero of these shifts is unsure by about that much, and those from the blank were mostly more negative than the measured ones.", "threshold_shift_of_all_cells_V": {"mean": -0.598, "standard_error": 0.076, "cells": 128, "mean_from_the_stack_with_no_layer": -0.333}, "r2SCAN": {"vacuum_step_hafnia_less_silica_eV": -0.915, "slab_gap_eV": 3.945, "highest_filled_state_shares": {"O": 0.95, "Si": 0.01, "Hf": 0.04, "Mg": 0.01, "Ca": 0.01}, "lowest_empty_state_shares": {"O": 0.4, "Si": 0.0, "Hf": 0.6, "Mg": 0.0, "Ca": 0.0}, "threshold_shift_V": -0.669, "largest_force_left_eV_per_angstrom": 0.195, "dopants": {"Ca": {"effective_coordination_number": 3.87, "oxygen_bond_angstrom": 2.282, "share_of_its_oxygens_on_Si": 0.76, "share_of_its_oxygens_on_Hf": 0.47}, "Mg": {"effective_coordination_number": 4.49, "oxygen_bond_angstrom": 2.016, "share_of_its_oxygens_on_Si": 0.41, "share_of_its_oxygens_on_Hf": 0.76}}, "Si_O_Si_bridges": 40, "oxygens_on_one_Si": 16, "O_O_bonds": 0}, "structure_from_the_learned_potentials": {"cell_angstrom": [10.5, 10.5, 28.0], "elements": "O O Si O O O O Si O O O Si O O O Si O Si Si O O O O O O O Si O Si Si O O O Si O O Si O Si O Si O O O O Si O O Si O Si O O O O Si O O Si O O Si Si O O Si Si O Si Si O O O Hf O Hf O Hf Hf Hf Hf Hf O O O O O Hf O O O O O O O Hf O Hf O Hf O Hf O O Hf O Hf O Hf O O O Hf O O O O Hf O O O O O Hf O Hf Hf O O O Hf O Hf O O O O Hf O Hf O O O O O Mg O O Mg Ca O Ca O O Mg O Ca Mg O Ca", "tags": "0111011001111001111101001101100101010000011001100000110001111011000011011112221212222212111212112221222111221211112221221212112112111111222221211111111111111111", "positions_angstrom": [[8.967, 6.445, 8.137], [7.896, 10.421, 10.202], [2.841, 3.596, 11.47], [5.036, 6.743, 9.686], [9.405, 0.626, 8.023], [10.066, 5.894, 12.269], [9.202, 4.777, 10.203], [9.169, 3.607, 6.268], [5.308, 5.463, 5.31], [10.293, 3.226, 12.073], [8.563, 7.946, 13.669], [9.788, 6.91, 13.536], [5.321, 9.019, 10.781], [7.286, 8.563, 7.901], [1.901, 3.538, 7.55], [9.936, 1.633, 12.0], [8.325, 1.78, 11.99], [2.051, 4.327, 8.912], [9.365, 10.456, 9.512], [2.891, 9.34, 9.633], [4.008, 9.13, 7.39], [3.61, 4.733, 9.013], [6.119, 5.39, 7.742], [0.86, 5.498, 8.81], [3.668, 0.393, 11.443], [7.421, 10.125, 12.94], [3.455, 10.267, 8.385], [7.896, 4.468, 12.566], [3.72, 9.315, 11.065], [6.698, 5.622, 6.19], [3.082, 10.198, 5.228], [10.304, 0.766, 10.604], [2.336, 0.606, 7.562], [7.365, 0.529, 11.624], [7.866, 4.524, 5.843], [2.521, 2.793, 12.777], [9.377, 0.523, 6.396], [7.292, 7.122, 5.834], [1.704, 3.716, 5.948], [3.676, 7.601, 5.094], [1.979, 0.696, 5.967], [10.37, 0.782, 13.332], [0.474, 8.005, 13.299], [3.804, 6.419, 7.274], [4.608, 0.813, 8.908], [4.062, 8.673, 16.849], [6.021, 1.336, 11.271], [8.884, 2.026, 5.944], [8.414, 7.812, 8.812], [9.402, 3.874, 7.853], [4.685, 5.792, 8.465], [0.396, 0.261, 5.819], [1.728, 3.482, 10.232], [3.05, 5.197, 11.67], [2.661, 4.949, 5.385], [9.754, 5.168, 8.758], [0.123, 4.007, 5.586], [9.708, 5.937, 14.827], [9.309, 4.599, 15.618], [5.829, 6.949, 12.203], [7.552, 7.473, 10.171], [7.172, 8.71, 6.267], [9.262, 4.498, 11.801], [4.175, 2.9, 10.751], [8.358, 9.813, 5.898], [4.127, 9.036, 5.773], [3.829, 6.07, 5.691], [2.122, 2.226, 5.391], [6.018, 7.518, 10.725], [4.601, 1.375, 10.52], [5.762, 9.239, 5.601], [9.646, 8.832, 9.224], [0.431, 7.046, 19.125], [9.458, 9.68, 14.343], [5.376, 9.408, 17.534], [3.882, 9.397, 21.371], [0.381, 5.516, 22.851], [2.129, 1.561, 22.474], [3.338, 5.548, 15.724], [7.378, 4.153, 21.381], [5.351, 5.992, 18.844], [2.131, 6.813, 22.479], [9.12, 5.564, 20.899], [7.382, 7.961, 22.906], [9.118, 0.313, 20.888], [0.38, 7.959, 22.901], [1.962, 1.885, 17.104], [0.38, 4.15, 21.376], [3.586, 3.483, 15.578], [1.841, 6.87, 16.91], [8.324, 9.961, 15.928], [5.633, 8.283, 21.09], [7.125, 7.016, 18.634], [2.129, 5.562, 20.895], [9.235, 7.719, 17.425], [0.648, 8.362, 17.417], [7.378, 2.708, 22.903], [7.38, 9.399, 21.371], [9.127, 3.037, 21.087], [9.053, 6.146, 18.841], [9.129, 8.283, 21.087], [0.379, 9.398, 21.372], [7.375, 0.266, 22.845], [2.205, 4.465, 17.375], [7.392, 8.647, 17.232], [0.307, 9.78, 18.936], [9.126, 1.562, 22.473], [5.628, 3.036, 21.089], [2.026, 0.595, 18.691], [5.632, 5.565, 20.897], [2.714, 9.328, 17.708], [2.568, 6.407, 14.194], [0.415, 3.247, 17.659], [7.366, 1.853, 19.181], [3.882, 0.263, 22.844], [2.132, 3.034, 21.084], [0.38, 2.706, 22.896], [9.028, 0.799, 18.885], [5.627, 0.314, 20.885], [3.881, 7.958, 22.901], [3.933, 4.333, 19.236], [2.13, 8.284, 21.087], [9.088, 2.218, 17.373], [5.632, 6.812, 22.484], [0.538, 9.276, 15.566], [3.928, 3.012, 17.532], [5.628, 1.559, 22.474], [7.471, 4.542, 19.225], [3.731, 6.993, 19.333], [0.372, 0.266, 22.844], [7.287, 3.229, 17.683], [0.015, 3.526, 15.525], [2.095, 5.906, 18.837], [7.64, 9.776, 19.036], [4.425, 7.0, 16.91], [0.398, 1.797, 19.128], [7.377, 5.516, 22.861], [9.129, 6.814, 22.483], [3.877, 2.706, 22.903], [3.88, 4.15, 21.378], [2.127, 0.311, 20.891], [7.718, 4.156, 15.514], [3.88, 5.516, 22.853], [0.372, 4.491, 19.27], [3.817, 8.952, 15.27], [5.752, 0.639, 18.774], [5.035, 5.419, 14.438], [9.345, 4.9, 17.256], [6.372, 5.716, 15.775], [1.752, 2.29, 14.656], [3.114, 8.301, 12.154], [6.238, 3.627, 13.544], [5.72, 2.089, 17.212], [6.83, 7.526, 15.763], [2.147, 8.339, 14.34], [5.568, 4.666, 17.273], [6.234, 8.465, 13.882], [4.114, 6.259, 12.894], [3.838, 1.362, 18.875], [1.509, 6.837, 11.443]]}, "structure_after_r2SCAN": {"cell_angstrom": [10.5, 10.5, 28.0], "elements": "O O Si O O O O Si O O O Si O O O Si O Si Si O O O O O O O Si O Si Si O O O Si O O Si O Si O Si O O O O Si O O Si O Si O O O O Si O O Si O O Si Si O O Si Si O Si Si O O O Hf O Hf O Hf Hf Hf Hf Hf O O O O O Hf O O O O O O O Hf O Hf O Hf O Hf O O Hf O Hf O Hf O O O Hf O O O O Hf O O O O O Hf O Hf Hf O O O Hf O Hf O O O O Hf O Hf O O O O O Mg O O Mg Ca O Ca O O Mg O Ca Mg O Ca", "tags": "0111011001111001111101001101100101010000011001100000110001111011000011011112221212222212111212112221222111221211112221221212112112111111222221211111111111111111", "positions_angstrom": [[8.967, 6.445, 8.137], [7.913, 10.406, 10.152], [2.921, 3.586, 11.389], [5.041, 6.72, 9.695], [9.405, 0.626, 8.023], [10.317, 5.748, 12.161], [9.222, 4.706, 10.189], [9.169, 3.607, 6.268], [5.308, 5.463, 5.31], [10.309, 3.026, 12.033], [9.059, 7.855, 13.643], [10.15, 6.651, 13.523], [5.327, 9.025, 10.622], [7.286, 8.563, 7.901], [1.901, 3.538, 7.55], [10.022, 1.422, 12.06], [8.399, 1.44, 12.254], [2.047, 4.331, 8.902], [9.385, 10.417, 9.488], [2.882, 9.41, 9.669], [4.008, 9.13, 7.39], [3.603, 4.732, 8.977], [6.119, 5.39, 7.742], [0.86, 5.498, 8.81], [3.828, 0.452, 11.471], [7.008, 9.879, 12.75], [3.455, 10.267, 8.385], [8.059, 4.384, 12.578], [3.787, 9.383, 11.062], [6.698, 5.622, 6.19], [3.082, 10.198, 5.228], [10.332, 0.643, 10.618], [2.336, 0.606, 7.562], [7.32, 0.375, 11.592], [7.866, 4.524, 5.843], [2.622, 2.831, 12.716], [9.377, 0.523, 6.396], [7.292, 7.122, 5.834], [1.704, 3.716, 5.948], [3.676, 7.601, 5.094], [1.979, 0.696, 5.967], [10.642, 0.521, 13.297], [0.945, 7.633, 13.46], [3.804, 6.419, 7.274], [4.608, 0.813, 8.908], [4.758, 8.184, 16.731], [6.171, 1.455, 11.174], [8.884, 2.026, 5.944], [8.414, 7.812, 8.812], [9.402, 3.874, 7.853], [4.685, 5.792, 8.465], [0.396, 0.261, 5.819], [1.748, 3.478, 10.219], [3.21, 5.171, 11.554], [2.661, 4.949, 5.385], [9.754, 5.168, 8.758], [0.123, 4.007, 5.586], [10.076, 5.543, 14.695], [9.971, 4.103, 15.429], [5.924, 6.956, 12.147], [7.576, 7.48, 10.164], [7.172, 8.71, 6.267], [9.398, 4.385, 11.766], [4.242, 2.92, 10.652], [8.358, 9.813, 5.898], [4.127, 9.036, 5.773], [3.829, 6.07, 5.691], [2.122, 2.226, 5.391], [6.036, 7.55, 10.683], [4.709, 1.412, 10.479], [5.762, 9.239, 5.601], [9.668, 8.808, 9.19], [1.169, 6.534, 18.965], [10.236, 9.36, 14.463], [6.1, 8.881, 17.391], [4.621, 8.866, 21.142], [1.119, 4.985, 22.622], [2.868, 1.029, 22.246], [4.029, 5.081, 15.553], [8.116, 3.622, 21.152], [6.099, 5.451, 18.622], [2.869, 6.282, 22.25], [9.859, 5.032, 20.671], [8.121, 7.43, 22.677], [9.857, -0.219, 20.659], [1.119, 7.427, 22.673], [2.687, 1.394, 16.9], [1.118, 3.619, 21.148], [4.341, 2.936, 15.337], [2.523, 6.375, 16.747], [9.156, 9.581, 16.103], [6.372, 7.751, 20.862], [7.877, 6.503, 18.516], [2.868, 5.031, 20.667], [9.973, 7.173, 17.224], [1.362, 7.853, 17.311], [8.116, 2.177, 22.675], [8.118, 8.868, 21.142], [9.865, 2.505, 20.859], [9.788, 5.616, 18.652], [9.868, 7.752, 20.858], [1.117, 8.867, 21.144], [8.113, -0.265, 22.617], [2.947, 3.963, 17.138], [8.103, 8.092, 17.146], [1.041, 9.259, 18.796], [9.864, 1.031, 22.245], [6.367, 2.505, 20.861], [2.746, 0.098, 18.498], [6.37, 5.034, 20.669], [3.445, 8.795, 17.628], [3.265, 6.09, 14.119], [1.129, 2.742, 17.441], [8.107, 1.311, 18.923], [4.62, -0.268, 22.615], [2.87, 2.502, 20.856], [1.119, 2.175, 22.668], [9.742, 0.244, 18.606], [6.366, -0.218, 20.657], [4.619, 7.426, 22.673], [4.682, 3.801, 18.994], [2.869, 7.752, 20.858], [9.826, 1.726, 17.133], [6.37, 6.281, 22.255], [1.365, 9.028, 15.559], [4.655, 2.48, 17.294], [6.366, 1.028, 22.245], [8.188, 4.012, 19.001], [4.481, 6.448, 19.129], [1.11, -0.266, 22.615], [8.011, 2.712, 17.448], [0.748, 3.128, 15.303], [2.833, 5.389, 18.63], [8.345, 9.228, 18.912], [5.091, 6.515, 16.704], [1.096, 1.278, 18.892], [8.115, 4.985, 22.633], [9.867, 6.282, 22.254], [4.615, 2.174, 22.675], [4.619, 3.618, 21.149], [2.866, -0.221, 20.662], [8.423, 3.547, 15.32], [4.618, 4.984, 22.624], [1.106, 3.979, 19.037], [4.499, 8.572, 15.178], [6.474, 0.135, 18.58], [5.656, 4.91, 14.234], [10.029, 4.383, 17.06], [7.121, 5.194, 15.445], [2.49, 1.818, 14.513], [3.165, 8.429, 12.172], [6.759, 2.959, 13.504], [6.442, 1.57, 16.975], [7.515, 7.022, 15.653], [2.825, 7.997, 14.214], [6.326, 4.184, 17.012], [6.591, 8.134, 13.938], [4.628, 5.701, 12.754], [4.558, 0.854, 18.653], [1.785, 6.825, 11.379]]}, "run_times": ["melt and quench of 2 cells with the learned potential PET-MAD, 64 runs (160 atoms): 2,110 to 10,808 s each on 4 vCPUs (AMD EPYC, Intel Xeon).", "r²SCAN relaxation, 128 runs (160 atoms): 82 to 822 s each on 16 vCPUs (AMD EPYC, Intel Xeon).", "HSE06 single point, 4 runs (160 atoms): 378 to 899 s each on 16 vCPUs (AMD EPYC, Intel Xeon)."]}